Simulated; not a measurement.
{"formula": "LaMgCu4Al2", "space_group": "R-3m", "property": "relaxed structure and formation energy", "method": {"name": "r²SCAN", "program": "dft", "known_error": "On alloys and other crystals with few anions or none in our tests, it missed measured formation enthalpies by 0.05 eV per atom and volumes by 1.5% on average. Its competing phases and elements may have used any of our builds. Put on one zero, their energies agreed within 0.13 meV per atom in nine of ten, but about one magnetic run in fifty ended in another state."}, "notes": ["A learned potential took the relaxation's first steps, and DFT finished it. No distortion of lower symmetry was looked for, except any that an order of spins or orbitals brings, so the crystal may be unstable against one.", "The hull is built from a list of measured and predicted phases of these elements, in the same method. Most of those were relaxed by a learned potential and then loosely by DFT, which in a few left the potential's cell as it was.", "In our tests the cohesive energies of 22 transition metals missed by 0.4 eV per atom on average, and a compound carries its elements' errors in proportion.", "The states at the Fermi level are averaged over about 0.1 eV.", "A label such as Cu1 counts that element's sites, in the structure's order.", "The formation energy is relative to double hcp La, hcp Mg, fcc Cu and fcc Al.", "Our list of phases has no other structure of this formula, so none was compared."], "structure": {"cell": {"a": 4.199, "c": 27.075}, "sites": [["La", "3a", 0, 0, 0], ["Mg", "3b", 0, 0, 0.5], ["Cu", "6c", 0, 0, 0.1177], ["Cu", "6c", 0, 0, 0.4073], ["Al", "6c", 0, 0, 0.2379]], "relaxed_in": "r²SCAN", "before_relaxation": {"source": "a calculated one from the Alexandria database", "space_group": "R-3m", "cell": {"a": 4.245, "c": 26.892}, "sites": [["La", "3a", 0, 0, 0], ["Mg", "3b", 0, 0, 0.5], ["Cu", "6c", 0, 0, 0.1189], ["Cu", "6c", 0, 0, 0.4059], ["Al", "6c", 0, 0, 0.2396]]}}, "values": {"formation_energy_eV_per_atom": -0.233, "energy_above_hull_meV_per_atom": 96, "cohesive_energy_eV_per_atom": 3.78, "band_gap_eV": 0.0, "states_at_fermi_level_per_eV_per_atom": 0.67, "unenhanced_sommerfeld_coefficient_mJ_per_K2_per_mol_of_atoms": 1.58, "density_g_per_cm3": 5.68, "volume_Å3_per_atom": 17.23, "magnetic_order": "none", "dimensions_of_bonding": 3, "is_polar": false, "nearest_neighbours_Å": {"Cu–Al": 2.49, "Mg–Cu": 2.51, "La–Cu": 3.14}, "neighbours": {"La": "8 Cu (6 at 3.14 and 2 at 3.19 Å) and 6 Al at 3.54 Å", "Mg": "8 Cu (2 at 2.51 and 6 at 2.76 Å) and 6 Al at 3.10 Å", "Cu1": "3 Al at 2.50 Å, 3 Cu at 2.70 Å, 3 Mg at 2.76 Å and 1 La at 3.19 Å", "Cu2": "3 Al at 2.49 Å, 1 Mg at 2.51 Å, 3 Cu at 2.70 Å and 3 La at 3.14 Å", "Al": "6 Cu (3 at 2.49 and 3 at 2.50 Å), 3 Mg at 3.10 Å and 3 La at 3.54 Å [1 more Cu at 3.25 Å]"}, "lowest_mixture_of_other_formulas": [{"formula": "LaCu3Al2", "space_group": "Cmmm", "share_of_atoms": 0.682, "formation_energy_eV_per_atom": -0.401, "structure_is_from": "the Materials Project"}, {"formula": "MgCu2", "space_group": "Fd-3m", "share_of_atoms": 0.136, "formation_energy_eV_per_atom": -0.126, "structure_is_from": "the Materials Project"}, {"formula": "Mg2Cu3Al", "space_group": "P6_3/mmc", "share_of_atoms": 0.136, "formation_energy_eV_per_atom": -0.232, "structure_is_from": "Alexandria"}, {"formula": "LaMg3", "space_group": "Fm-3m", "share_of_atoms": 0.045, "formation_energy_eV_per_atom": -0.152, "structure_is_from": "the Materials Project"}], "energy_above_that_mixture_meV_per_atom": 96}, "notes_on_the_results": {"notes": ["No lower state came from starting with parallel or opposed spins."]}, "run_times": {"relaxation_and_ground_state": ["The learned potential PET-MAD, first guess at the structure, which DFT may not use (8 atoms): 14 s on 4 vCPUs (AMD EPYC).", "r²SCAN single point, 7 runs (8 atoms): from 8 s (338 k-points, light settings) to 21 s (338 k-points, spin-polarised, light settings) on 4 vCPUs, summing to 99 s.", "r²SCAN single point, 3 runs (16 atoms, spin-polarised, light settings): from 12 s (169 k-points) to 20 s (196 k-points) on 16 vCPUs (AMD EPYC), summing to 49 s.", "r²SCAN relaxation (8 atoms, 338 k-points, 10 steps): 10 s on 16 vCPUs (AMD EPYC).", "r²SCAN single point with band energies (8 atoms, 392 k-points, bands at 180 k-points): 9 s on 16 vCPUs (AMD EPYC).", "Together these used 26 vCPU-minutes."]}}